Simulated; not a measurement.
{"material": "amorphous SiO₂/largely crystalline HfO₂ with an oxide layer of 50% In and 50% Nd", "family": "dipole layers between amorphous silica and largely crystalline hafnia", "design": {"dopant": "Nd", "codopant": "In", "share": 50}, "added_cations_1e14_per_cm2": {"In": 3.63, "Nd": 3.63}, "method": "Learned potentials made this structure. NEP89 quenched the two films, and PET-MAD relaxed them, and then, with every mass set to 25 u, melted the middle of the stack at 5000 K, held it at 3200 K for 4.5 ps, cooled it to 1400 K in 9 ps and then to 100 K, and relaxed it. r²SCAN in our DFT code at 500 eV (PAW, Γ point, dipole correction) then relaxed it for up to 12 steps, towards 0.12 eV/Å. Atoms tagged 0 stayed where the potentials put them, and those tagged 2 moved as one body. The undoped stacks' and crystalline oxides' values were calculated beforehand in our DFT code, with the same PAW files. A threshold shift is the vacuum step of a blank, which is the same stack with a layer of HfO₂, less this stack's. The learned potential is poor for open 4f shells, so it melted La in place of Nd, and only the DFT relaxation tells the two apart. There Nd is trivalent, with its 4f electrons held in the core, so their levels are left out of the gap.", "check_against_measurements": "This method missed its check: for six elements, differences between mean shifts were 0.32 V off, where 0.25 was allowed and predicting no change gives 0.44. That supports a large change's direction, and not its size. The other quantities are unchecked. No measured shift was compared for In. No measured shift was compared for Nd.", "limits": "There is no silicon channel, gate metal or fixed charge, and the layer was put at the interface by hand. The potentials have no explicit long-range electrostatics. PET-MAD's energies favour large dipoles more than r²SCAN's do, so it probably exaggerates differences between layers. The slab's free faces can set its gap. The melt's height is fixed by an assumed volume for each oxide, which the added thickness mostly repeats.", "note": "This is one small glass. Its step scatters from glass to glass by 0.6 to 1.2 V, depending on the layer, so only the mean of many is a prediction. A state's shares are as our DFT code divides it among the atoms, and another division would give other shares.", "caution": "Some of these results are doubtful; see the notes after them.", "zero_of_the_shifts": "The blank only adds HfO₂ to HfO₂, which should shift nothing, yet its vacuum step lies 0.26 ± 0.05 V from that of the stack with no layer, for an unknown cause. So the zero of these shifts is unsure by about that much, and those from the blank were mostly more negative than the measured ones.", "threshold_shift_of_all_cells_V": {"mean": -0.443, "standard_error": 0.072, "cells": 127, "mean_from_the_stack_with_no_layer": -0.181}, "r2SCAN": {"vacuum_step_hafnia_less_silica_eV": -1.012, "slab_gap_eV": 3.678, "highest_filled_state_shares": {"O": 0.95, "Si": 0.0, "Hf": 0.03, "In": 0.0, "Nd": 0.01}, "lowest_empty_state_shares": {"O": 0.6, "Si": 0.02, "Hf": 0.08, "In": 0.26, "Nd": 0.04}, "threshold_shift_V": -0.532, "largest_force_left_eV_per_angstrom": 0.057, "dopants": {"In": {"effective_coordination_number": 4.92, "oxygen_bond_angstrom": 2.134, "share_of_its_oxygens_on_Si": 0.22, "share_of_its_oxygens_on_Hf": 0.78}, "Nd": {"effective_coordination_number": 4.68, "oxygen_bond_angstrom": 2.34, "share_of_its_oxygens_on_Si": 0.44, "share_of_its_oxygens_on_Hf": 0.62}}, "Si_O_Si_bridges": 41, "oxygens_on_one_Si": 14, "O_O_bonds": 0}, "structure_from_the_learned_potentials": {"cell_angstrom": [10.5, 10.5, 29.0], "elements": "O Si Si Si O O O Si O O O O O O O Si O O Si Si O O Si O O Si O O Si O Si O Si O Si O O O Si O O O O O Si Si O O O Si O O O O Si O O Si O O O O O Si O Si O Si Si Si O O O O O Hf O Hf O O Hf Hf Hf Hf Hf O O O Hf O O O O Hf O Hf O O O O O O O O O O O O O Hf O Hf Hf O Hf Hf O O O O Hf Hf O O O Hf O O Hf O Hf Hf Hf O O O Hf O O O O Hf O O O O O O O O In O In Nd Nd O Nd O In O Nd O O In", "tags": "11101010011010101100010010001110100001111110111101101010100001010011101011112111111121212122222122121222122212212221111121112221112222112212212111111111111111111111", "positions_angstrom": [[2.899, 7.196, 11.295], [5.675, 8.474, 9.943], [2.81, 8.728, 10.646], [6.634, 8.382, 7.351], [6.616, 5.059, 14.805], [3.826, 2.789, 8.666], [8.169, 9.261, 12.732], [9.465, 2.589, 8.119], [0.504, 2.255, 7.655], [1.176, 7.236, 13.256], [1.484, 8.636, 9.654], [0.215, 10.23, 7.613], [5.732, 6.874, 10.008], [9.564, 5.928, 5.932], [6.133, 0.453, 12.954], [0.152, 10.073, 5.977], [0.442, 2.946, 11.665], [7.378, 2.54, 12.557], [8.408, 1.641, 5.682], [4.251, 2.934, 7.127], [5.741, 6.997, 7.353], [4.132, 8.935, 9.693], [5.97, 5.375, 7.274], [7.142, 5.053, 6.21], [0.33, 9.309, 15.019], [5.689, 0.572, 5.944], [8.088, 7.968, 6.808], [10.138, 7.206, 8.242], [10.491, 1.704, 10.738], [5.75, 8.516, 14.058], [6.162, 5.339, 10.234], [8.391, 1.663, 7.317], [4.293, 2.988, 10.23], [6.766, 9.087, 8.793], [2.854, 0.858, 5.99], [1.548, 0.157, 5.318], [4.211, 0.313, 5.274], [1.164, 1.023, 9.838], [0.074, 7.821, 9.706], [6.281, 2.702, 15.945], [7.315, 5.22, 11.34], [9.403, 8.81, 10.345], [2.986, 2.774, 11.138], [4.683, 4.481, 6.827], [1.57, 6.473, 11.895], [5.137, 1.458, 19.034], [7.082, 10.231, 18.124], [9.371, 2.292, 9.717], [3.076, 2.492, 6.065], [6.718, 4.247, 16.248], [1.975, 4.948, 12.301], [6.43, 4.784, 8.71], [0.344, 6.593, 10.79], [9.149, 4.119, 7.723], [6.5, 9.306, 12.913], [2.651, 0.53, 7.6], [2.642, 9.778, 11.838], [9.586, 7.378, 6.709], [9.504, 0.503, 5.284], [8.792, 3.213, 5.283], [6.974, 1.133, 5.094], [5.455, 1.908, 10.68], [6.045, 9.573, 6.438], [6.634, 1.403, 11.653], [5.433, 1.809, 6.981], [8.686, 4.574, 6.229], [7.66, 0.449, 10.812], [8.813, 9.92, 11.376], [1.949, 3.317, 12.259], [1.196, 0.878, 8.234], [2.865, 3.067, 18.106], [10.424, 8.464, 5.811], [8.492, 2.713, 20.285], [3.184, 5.707, 18.361], [1.324, 2.722, 20.204], [10.196, 3.706, 16.155], [10.213, 1.297, 22.091], [3.095, 4.179, 19.752], [5.024, 7.94, 20.216], [9.145, 2.747, 14.757], [3.298, 9.322, 19.811], [10.161, 4.055, 19.734], [1.4, 6.638, 18.379], [6.892, 9.019, 19.766], [6.713, 5.076, 23.48], [8.969, 7.443, 15.943], [4.964, 9.028, 23.844], [4.681, 2.602, 20.151], [4.965, 7.66, 22.374], [8.353, 5.152, 19.502], [3.209, 3.826, 21.894], [6.713, 6.544, 22.085], [10.216, 3.825, 21.897], [10.213, 5.074, 23.483], [3.211, 1.296, 22.088], [8.391, 1.231, 18.772], [4.96, 3.779, 23.844], [1.466, 9.025, 23.846], [0.042, 5.161, 17.812], [10.212, 6.544, 22.089], [5.053, 0.042, 19.861], [1.465, 3.778, 23.856], [1.462, 0.967, 23.906], [8.463, 0.971, 23.905], [7.498, 10.352, 15.443], [8.459, 6.223, 23.903], [6.72, 3.823, 21.897], [4.964, 0.969, 23.898], [1.73, 6.948, 16.38], [4.964, 2.41, 22.373], [6.72, 9.073, 21.891], [10.25, 9.21, 19.747], [1.462, 7.659, 22.371], [1.462, 6.221, 23.904], [8.464, 7.662, 22.372], [3.386, 2.443, 16.155], [6.847, 7.541, 18.325], [5.039, 5.182, 19.964], [3.667, 8.452, 18.119], [1.569, 7.97, 20.136], [10.213, 10.322, 23.477], [0.348, 7.2, 15.088], [6.568, 2.239, 18.709], [1.62, 10.416, 19.455], [3.215, 6.545, 22.089], [6.715, 10.325, 23.476], [10.215, 9.074, 21.89], [10.315, 5.194, 14.799], [6.673, 4.076, 19.733], [8.556, 7.97, 20.297], [1.462, 2.412, 22.38], [8.465, 2.414, 22.378], [3.212, 10.321, 23.476], [8.468, 3.779, 23.855], [10.196, 7.851, 18.282], [3.858, 4.158, 15.394], [3.212, 5.074, 23.481], [6.717, 1.296, 22.086], [9.875, 2.671, 18.142], [4.965, 6.221, 23.906], [8.466, 9.028, 23.847], [4.947, 6.7, 18.356], [3.212, 9.073, 21.889], [4.969, 7.159, 16.353], [4.4, 1.156, 17.635], [4.84, 4.458, 10.647], [9.921, 0.04, 17.967], [1.312, 5.261, 19.996], [2.142, 2.518, 13.616], [10.014, 0.493, 11.75], [9.176, 9.515, 16.272], [8.296, 4.444, 16.686], [8.578, 6.419, 17.778], [4.464, 6.113, 14.567], [1.886, 0.174, 13.783], [1.306, 2.269, 16.25], [5.283, 9.601, 16.278], [3.651, 0.604, 15.216], [1.263, 1.596, 18.33], [6.018, 8.92, 11.432], [8.418, 4.607, 13.215], [8.584, 10.461, 20.222], [6.033, 4.84, 17.639], [7.392, 1.656, 14.55]]}, "structure_after_r2SCAN": {"cell_angstrom": [10.5, 10.5, 29.0], "elements": "O Si Si Si O O O Si O O O O O O O Si O O Si Si O O Si O O Si O O Si O Si O Si O Si O O O Si O O O O O Si Si O O O Si O O O O Si O O Si O O O O O Si O Si O Si Si Si O O O O O Hf O Hf O O Hf Hf Hf Hf Hf O O O Hf O O O O Hf O Hf O O O O O O O O O O O O O Hf O Hf Hf O Hf Hf O O O O Hf Hf O O O Hf O O Hf O Hf Hf Hf O O O Hf O O O O Hf O O O O O O O O In O In Nd Nd O Nd O In O Nd O O In", "tags": "11101010011010101100010010001110100001111110111101101010100001010011101011112111111121212122222122121222122212212221111121112221112222112212212111111111111111111111", "positions_angstrom": [[2.989, 7.14, 11.055], [5.641, 8.474, 9.878], [2.835, 8.706, 10.508], [6.634, 8.382, 7.351], [6.276, 5.203, 14.431], [3.826, 2.789, 8.666], [8.12, 9.235, 12.658], [9.465, 2.589, 8.119], [0.504, 2.255, 7.655], [1.568, 7.125, 13.19], [1.49, 8.637, 9.558], [0.215, 10.23, 7.613], [5.624, 6.872, 9.975], [9.564, 5.928, 5.932], [6.113, 0.493, 12.778], [0.152, 10.073, 5.977], [0.551, 2.858, 11.663], [7.336, 2.603, 12.352], [8.408, 1.641, 5.682], [4.251, 2.934, 7.127], [5.741, 6.997, 7.353], [4.13, 8.977, 9.549], [5.97, 5.375, 7.274], [7.142, 5.053, 6.21], [0.232, 9.285, 14.609], [5.689, 0.572, 5.944], [8.088, 7.968, 6.808], [10.138, 7.206, 8.242], [10.502, 1.679, 10.726], [5.612, 8.553, 13.898], [6.147, 5.369, 10.208], [8.391, 1.663, 7.317], [4.353, 2.954, 10.197], [6.766, 9.087, 8.793], [2.854, 0.858, 5.99], [1.548, 0.157, 5.318], [4.211, 0.313, 5.274], [1.166, 0.988, 9.832], [0.096, 7.818, 9.682], [5.973, 2.835, 15.557], [7.357, 5.358, 11.231], [9.431, 8.782, 10.336], [3.102, 2.635, 11.15], [4.683, 4.481, 6.827], [1.714, 6.419, 11.746], [4.908, 1.563, 18.646], [6.732, 10.387, 17.79], [9.394, 2.311, 9.722], [3.076, 2.492, 6.065], [6.421, 4.381, 15.857], [2.124, 4.889, 12.097], [6.43, 4.784, 8.71], [0.397, 6.608, 10.781], [9.149, 4.119, 7.723], [6.448, 9.342, 12.82], [2.651, 0.53, 7.6], [2.659, 9.687, 11.746], [9.586, 7.378, 6.709], [9.504, 0.503, 5.284], [8.792, 3.213, 5.283], [6.974, 1.133, 5.094], [5.527, 1.858, 10.46], [6.045, 9.573, 6.438], [6.674, 1.413, 11.484], [5.433, 1.809, 6.981], [8.686, 4.574, 6.229], [7.712, 0.426, 10.706], [8.815, 9.898, 11.334], [2.052, 3.273, 12.197], [1.196, 0.878, 8.234], [2.651, 3.265, 17.67], [10.424, 8.464, 5.811], [8.258, 2.8, 19.874], [2.936, 5.915, 18.091], [1.106, 2.807, 19.8], [10.041, 3.744, 15.834], [9.979, 1.409, 21.683], [2.885, 4.303, 19.356], [4.789, 8.052, 19.824], [8.99, 2.722, 14.527], [3.088, 9.477, 19.413], [9.908, 4.122, 19.341], [1.101, 6.706, 18.082], [6.643, 9.124, 19.374], [6.479, 5.188, 23.071], [8.824, 7.438, 15.485], [4.73, 9.14, 23.436], [4.45, 2.727, 19.747], [4.73, 7.772, 21.966], [8.117, 5.242, 19.071], [2.974, 3.937, 21.486], [6.478, 6.656, 21.677], [9.982, 3.937, 21.489], [9.978, 5.186, 23.074], [2.976, 1.408, 21.68], [8.14, 1.311, 18.358], [4.726, 3.891, 23.436], [1.231, 9.136, 23.437], [-0.221, 5.223, 17.434], [9.978, 6.656, 21.681], [4.806, 0.194, 19.549], [1.23, 3.89, 23.448], [1.228, 1.079, 23.498], [8.228, 1.083, 23.497], [7.341, 10.366, 15.18], [8.225, 6.334, 23.495], [6.486, 3.935, 21.488], [4.73, 1.081, 23.49], [1.516, 7.004, 16.115], [4.729, 2.522, 21.965], [6.486, 9.185, 21.482], [9.999, 9.314, 19.332], [1.228, 7.771, 21.963], [1.227, 6.333, 23.495], [8.229, 7.773, 21.963], [3.195, 2.56, 15.701], [6.624, 7.685, 17.891], [4.823, 5.29, 19.58], [3.575, 8.687, 17.724], [1.32, 8.084, 19.728], [9.978, 10.433, 23.069], [0.26, 7.187, 14.74], [6.327, 2.361, 18.301], [1.38, 10.509, 19.039], [2.98, 6.657, 21.681], [6.481, 10.437, 23.067], [9.981, 9.186, 21.482], [10.211, 5.2, 14.398], [6.434, 4.179, 19.336], [8.317, 8.074, 19.885], [1.228, 2.524, 21.972], [8.23, 2.526, 21.97], [2.978, 10.433, 23.067], [8.234, 3.891, 23.447], [9.93, 7.956, 17.861], [3.649, 4.337, 15.115], [2.977, 5.186, 23.072], [6.482, 1.408, 21.678], [9.652, 2.738, 17.746], [4.73, 6.333, 23.498], [8.232, 9.14, 23.439], [4.72, 6.827, 17.969], [2.978, 9.185, 21.48], [4.658, 7.262, 16.012], [4.111, 1.254, 17.291], [4.886, 4.417, 10.67], [9.65, 0.101, 17.556], [1.046, 5.333, 19.636], [2.252, 2.55, 13.599], [10.017, 0.47, 11.737], [9.065, 9.5, 15.86], [8.046, 4.561, 16.155], [8.312, 6.499, 17.336], [4.166, 6.278, 14.191], [1.801, 0.164, 13.56], [1.101, 2.301, 15.897], [5.08, 9.655, 16.008], [3.521, 0.567, 14.915], [1.12, 1.712, 17.949], [5.979, 8.943, 11.345], [8.18, 4.678, 13.175], [8.345, 10.566, 19.815], [5.821, 4.978, 17.265], [7.211, 1.701, 14.364]]}, "notes_on_the_results": {"known_limit": "Where our DFT code holds a lanthanide's 4f shell in the core, it uses pslibrary's PAW files with an added f projector. That projector was set by agreement with VASP, so a repeat in VASP isn't wholly independent. "}, "run_times": ["melt and quench of 2 cells with the learned potential PET-MAD, 64 runs (164 atoms): 2,757 to 4,960 s each on 4 vCPUs (AMD EPYC, Intel Xeon).", "r²SCAN relaxation in our DFT code, 127 runs (164 atoms): 118 to 1,465 s each on 16 vCPUs (AMD EPYC, Intel Xeon).", "HSE06 single point in our DFT code, 4 runs (164 atoms): 840 to 1,235 s each on 16 vCPUs (Intel Xeon)."]}